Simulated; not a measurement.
{"formula": "Ag2MnGeTe4", "space_group": "I-42m", "property": "magnetic ordering temperature, exchange couplings and magnons", "method": {"name": "r²SCAN+rVV10 fit to collinear orders' energies, with a classical Monte Carlo", "program": "The DFT code and UppASD 6.0.2", "known_error": "On insulators in our tests, it came within a quarter of the measured ordering temperature for 8 of 17, and was mostly too high."}, "notes": ["These values belong to the calculated collinear order, which may well not be the real one, and another order would have others.", "The couplings are from the energies of collinear orders, with the relaxed crystal held. 12 runs were made, in cells of up to 32 atoms. The k-meshes have 24 to 75 points.", "The Curie–Weiss temperature is much rougher than an ordering temperature, and can have the wrong sign where couplings compete.", "With the same couplings, quantum spins S would have mean-field and Curie–Weiss temperatures (S + 1)/S times as large as these classical ones.", "For Cr, Mn, Fe and Ni, r²SCAN's couplings are about 1.2 to 2.2 times too strong (judging by Alaei et al., arXiv:2504.15764). Classical spins order too low, which partly hides that in the temperature.", "The values leave out spin–orbit coupling.", "The remaining notes are on the crystal's structure and ground state.", "The ground state's band edges weren't searched for again with spin–orbit coupling, so its gap with that may be too wide. The ground state's two gaps alone don't show whether spin–orbit coupling has inverted the bands.", "r²SCAN+rVV10 can choose the wrong magnetic order, or give one to a crystal that really has none."], "caution": "Some of these results are doubtful; see the notes after them.", "structure": {"cell": {"a": 6.229, "c": 12.689}, "sites": [["Ag", "4d", 0, 0.5, 0.25], ["Mn", "2a", 0, 0, 0], ["Ge", "2b", 0, 0, 0.5], ["Te", "8i", 0.241, 0.241, 0.3794]], "relaxed_in": "r²SCAN+rVV10", "starting_structure": "a calculated one from the Materials Project"}, "values": {"neel_temperature_K": null}, "ground_state": {"method": "r²SCAN+rVV10", "program": "dft", "energy_above_hull_meV_per_atom": 39, "magnetic_order": "antiferromagnetic"}, "notes_on_the_results": {"notes": ["The fit is too poor for any of the figures below to be given as a value. Such a misfit comes from couplings of more than two spins, from orbitals that are filled differently in different orders, or from longer couplings than could be fitted.", "They are fitted to E = −Σ J e·e over pairs of unit vectors, so a positive J favours parallel spins. There are 3 couplings, out to 8.8 Å, which take in those of longer bonds. The fit misses the energies by 0.90 meV per spin, where those energies span 14 meV per spin. The spins are Mn 5.0 μB, by the orders' net moments.", "The chief couplings in meV, each with the first atom's number of such neighbours and how their spins lie: Mn–Mn −1.32 (4 at 6.23 Å, half opposed), −0.48 (8 at 7.72 Å, half opposed), −2.19 (4 at 8.81 Å, opposed).", "All of one atom's couplings add up to: Mn +8.75 meV. In such a sum each counts as positive where it favours this order. In the model, parallel spins lie 13 meV per spin above this order, with the structure held.", "Cooled in UppASD, the model ends in a spiral or canted state, 0.08 meV per spin below this order. That gain is 1.8% of the cooled state's energy. In that state the Mn–Mn pairs at 7.72 Å that are parallel in this order have a mean cosine of 0.00, and the Mn–Mn pairs at 7.72 Å that are opposed in this order have a mean cosine of −0.16. The gain is under twice what the fit misses its own energies by, so it doesn't show which state is really lower.", "In a classical Monte Carlo (UppASD) the cooled state orders at 17 K, against 34 K in mean field. That state isn't the collinear order that was calculated. The order's stiffness depends on distant couplings, which stand in for all longer ones, so the Monte Carlo's figure is rough. The Curie–Weiss temperature is −69 K.", "The remaining notes are on the crystal's structure and ground state.", "Calculated moments can open a gap as narrow as this crystal's in one that is really a metal, as r²SCAN's do in TaSe₂, though a real gap may also be wider."]}, "run_times": {"this_property": ["r²SCAN+rVV10 single point, 12 runs (spin-polarised): from 17 s (16 atoms, 48 k-points) to 57 s (32 atoms, 24 k-points) on 16 vCPUs (AMD EPYC), summing to 6.5 min.", "UppASD, classical Heisenberg Monte Carlo temperature scan with the model's ground state (2 spins and 16 couplings per cell, supercells of some thousands of spins): 29 s on 16 vCPUs (AMD EPYC).", "Together these used 1.9 vCPU-hours."]}}